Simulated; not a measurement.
{"film": "amorphous Ga–Zn oxide (Ga:Zn = 5:1)", "defect": "an oxygen vacancy", "method": "Plane-wave PAW DFT in VASP 6.6.1, with the potentials In_d, Ga_d_GW, Zn, O and H, at 450 eV, in a periodic amorphous cell of about 72 metal atoms, made self-consistent at the one k-point (¼, ¼, ¼). Each run begins with a rough one in PBEsol, which in a charged cell gives a BRMIX warning, as it starts from neutral atoms. Every run is a single point at a structure that r²SCAN relaxed in our DFT code, in a cell that a learned potential had quenched. A defect's structure is a minimum from a search about one site. It needn't be the lowest there, nor its charge the stable one. The cell has one defect for about 100 O, and a uniform background cancels any charge. Its O are matched to the perfect film's by the least movement, which also names any vacant site, and a distance from the defect is from the nearest of that site and its H. r²SCAN and LAK are meta-GGAs, and HSE06 is a screened hybrid. A quadrupole coupling, as NMR sees it, is C_Q = eQV_zz/h, where V_zz is the largest principal value in size of the electric field gradient at the nucleus, with the atoms at rest and no spin. η is that tensor's asymmetry, from 0 to 1, and near 1 the sign of C_Q means little. Q is 2.85783 for ²H, −25.58 for ¹⁷O, 772 for ¹¹⁵In, 107 for ⁷¹Ga and 122 for ⁶⁷Zn, in mb (Pyykkö, Mol. Phys. 116, 1328, 2018), the last good to 8%. The cores are frozen, so their polarisation is left out. The atoms described are any H, any hydroxyl's O, the nearest metal to any H on metal and, where electrons are trapped, the nearby metal or pair of metals whose spheres gain most s electrons in r²SCAN. Beside an H, those must also match the metals that hold the electrons in our DFT code. If that leaves no O or no metal, the most changed one is added, which is that within 4 Å whose 1s level the defect moves most, up or down. In, Ga and Zn count as bonded to O within 2.65, 2.35 and 2.5 Å, and to H within 2.45, 2.2 and 2.25, and H to O within 1.3.", "film's_making": "The film is modelled by 8 cubic, periodic and stoichiometric cells of 174 atoms, with no surface and no hydrogen of their own. A learned potential cooled each from a melt, at 10 K/ps from 1,900 to 700 K, at no pressure. r²SCAN relaxed the cells to zero pressure, though a cube keeps a shear stress of about 1 GPa, and aged them: it put a vacancy (neutral, and +2) or a proton at each O, or a hydride beside each metal atom, relaxed, undid that and relaxed again, and kept any form that was over 0.04 eV lower with no O–O or metal–metal bond. A wider search can still find lower ones. A sputtered or ALD film isn't made so, and its structure may differ.", "known_errors": "Against PySCF's r²SCAN with all electrons in 11 small molecules, the gradients at In, Ga and Zn were on average 10 to 12% too small with the usual potentials, and 2 to 4% with semicore ones, which free the next s and p shells. With either they were about 4% too small at O, and 3% too large at H. In four cells of amorphous InGaZnO₄, semicore potentials raised In's by 10%, Ga's by 9% and Zn's by 4%. No value here is corrected for that. In five defects' cells with the usual potentials, a cutoff of 600 eV or four k-points moved an element's in r²SCAN by under 1% on average. No larger cell was tried, and no second code has repeated a film.", "lab_check": "Against seven measured couplings of Zn, Ga and O in crystalline oxides and hydroxides, r²SCAN's median miss was 20%, which misses our bar of 15%, LAK's 20% and HSE06's 18%. r²SCAN's were 20 to 26% too small at three Ga, 43% at the one Zn, and up to 17% too large at three O. With semicore potentials, which we tried afterwards, its median miss was 18%. We found none at In or H, or in a film.", "series": "Quadrupole couplings: oxygen vacancies in amorphous Ga–Zn oxide (Ga:Zn = 5:1)", "cell": {"name": "cell 4, site 147", "atoms_with_no_defect": "Ga60 Zn12 O102", "side_Å": 12.78, "film's_density_g/cm³": 5.2}, "charge": "+2", "metals_about_the_vacant_site_in_the_perfect_film": "Ga3", "atoms_within_4_Å_of_the_defect_or_described_below,_by_their_numbers_in_this_cell,_xyz_in_Å": "the vacant site: 0.00 0.00 0.00; O 160: 0.72 1.17 0.34; Ga 52: 1.49 -0.46 0.00; O 121: 0.61 -1.94 -0.48; Ga 33: -0.72 1.68 1.28; Ga 26: -0.84 -1.91 -1.50; O 159: -1.79 0.36 2.06; O 104: 2.52 0.38 -1.37; O 112: -0.76 -0.64 -2.88; O 75: -2.22 2.12 0.25; O 157: -2.42 -2.01 -0.55; O 86: 2.87 -0.83 1.18; Ga 19: 2.26 2.18 -0.85; O 90: 0.80 -0.68 3.26; Ga 27: -1.01 -0.91 3.17; O 140: -1.60 -2.39 2.22; Ga 25: -3.01 -1.88 1.21; O 134: 1.08 3.28 -1.61; Ga 30: -3.46 1.16 1.27; O 88: -1.54 2.42 -2.67; Ga 6: -1.84 0.75 -3.40", "about_this_form": ["A wider search in r²SCAN has since found a lower form at this site and charge.", "The film doesn't go back once this defect is undone, so its changes include a lasting rearrangement."], "nuclei": [{"nucleus": "¹⁷O of atom 121", "is": "the most changed O within 4 Å", "neighbours_(and_how_many_O_each_metal_has)": "Ga at 1.77 Å (4 O), Ga at 1.79 Å (4 O)", "from_the_defect_Å": 2.09, "in_the_perfect_film": "Ga at 1.89 Å (4 O), Ga at 1.90 Å (4 O), Ga at 1.96 Å (4 O)", "moved_from_there_Å": 1.03, "in_the_perfect_film_in_r²SCAN": {"C_Q_MHz": 5.49, "η": 0.59}, "C_Q_MHz": {"r²SCAN": -5.2, "LAK": -4.83, "HSE06": -5.45}, "η": {"r²SCAN": 0.76, "LAK": 0.75, "HSE06": 0.76}}, {"nucleus": "⁷¹Ga of atom 26", "is": "the most changed metal within 4 Å", "neighbours": "O at 1.77, 1.85, 1.89 and 1.94 Å; nearest metal Ga at 2.79 Å", "from_the_defect_Å": 2.57, "in_the_perfect_film": "O at 1.83, 1.87, 1.89 and 1.89 Å; nearest metal Ga at 2.76 Å", "moved_from_there_Å": 0.74, "in_the_perfect_film_in_r²SCAN": {"C_Q_MHz": 18.2, "η": 0.72}, "C_Q_MHz": {"r²SCAN": 25.1, "LAK": 24.9, "HSE06": 25.9}, "η": {"r²SCAN": 0.93, "LAK": 0.93, "HSE06": 0.95}}], "other_atoms_within_4_Å": {"columns": "the atom (and its neighbours), its distance from the defect in Å, C_Q in MHz in the perfect film in r²SCAN, the same here in r²SCAN, LAK and HSE06, and η here in r²SCAN", "rows": ["O 160 (Ga3) 1.42 -4.35 5.71 5.31 5.91 0.89", "Ga 52 (4 O) 1.56 25.5 20.1 20.2 21.0 0.80", "Ga 33 (4 O, was 5 O) 2.23 -20.5 -19.4 -19.4 -20.3 0.67", "O 159 (Ga3) 2.75 5.41 4.58 4.21 4.81 0.38", "O 104 (Ga3) 2.89 5.11 5.45 5.09 5.67 0.42", "O 112 (Ga3, was Ga4) 3.05 -3.05 -4.37 -4.14 -4.54 0.97", "O 75 (Ga3) 3.08 4.48 4.91 4.51 5.15 0.60", "O 157 (Ga3) 3.20 -4.80 4.44 4.15 4.64 0.44", "O 86 (Ga2Zn2) 3.22 2.72 2.54 2.42 2.66 0.19", "Ga 19 (5 O) 3.25 -11.6 -26.6 -26.8 -27.6 0.58", "O 90 (Ga3) 3.42 4.31 4.57 4.26 4.73 0.93", "Ga 27 (4 O) 3.44 9.1 11.3 11.2 11.8 0.50", "O 140 (Ga2Zn) 3.64 5.30 5.02 4.73 5.15 0.46", "Ga 25 (4 O) 3.74 -21.3 -22.7 -22.9 -23.7 0.54", "O 134 (Ga2) 3.81 4.56 4.98 4.63 5.15 0.76", "Ga 30 (5 O) 3.87 -6.8 19.7 19.9 20.2 0.38", "O 88 (Ga3) 3.92 5.43 4.65 4.35 4.84 0.41", "Ga 6 (4 O) 3.94 -14.4 12.0 12.1 12.3 0.65"]}, "run_times": ["r²SCAN ground state, with core levels and field gradients, in VASP, 2 runs (173 to 174 atoms): 527 to 557 s each on 16 vCPUs (AMD EPYC, Intel Xeon).", "LAK ground state, with core levels and field gradients, in VASP (173 atoms): 849 s on 16 vCPUs (Intel Xeon).", "HSE06 ground state, with core levels and field gradients, in VASP (173 atoms): 3,202 s on 16 vCPUs (Intel Xeon)."]}